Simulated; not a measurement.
{"formula": "InO", "space_group": "I4/mmm", "property": "point defect", "of": {"defect": "O vacancy"}, "method": {"name": "HSE06 supercell at one k-point, with the atoms held where r²SCAN left them after a search in PBEsol, and corrected for its size", "program": "VASP 6.6.1, with our DFT code for the band gap and the permittivities, and pydefect 0.10.1 for the correction", "known_error": "Seven anion vacancies' levels were 0.5 eV from measured ones on average."}, "notes": ["Charges from +2 to −2 were calculated, in a supercell of 48 atoms whose images lie 9.6 Å apart. There, at one mean-value k-point, away from Γ, VASP relaxed 14 defect structures with PBEsol, and then, with r²SCAN, the best at each charge that the defect held. A relaxation stops, often at its first step in the second functional, once it is predicted to gain under 4 meV more in the first or 8 meV in the second, and that gain is counted. One that runs out of steps may have up to 50 meV left. The size correction (after Kumagai and Oba) uses a static permittivity of 9.4 to 11.8 by axis.", "The remaining notes are on the crystal's structure and ground state.", "The gap of an oxide of Zn, Cd, In or tetravalent Sn in r²SCAN is often half the real one."], "structure": {"cell": {"a": 3.914, "c": 9.507}, "sites": [["In", "4e", 0, 0, 0.1458], ["O", "4d", 0, 0.5, 0.25]], "relaxed_in": "r²SCAN", "starting_structure": "a calculated one from the Alexandria database"}, "values": {"host_band_gap_eV": 1.64, "stable_charges": [2, 0], "further_charges_may_be_stable": true, "transition_levels": [{"charges": "+2/0", "above_valence_band_eV": 1.42, "below_conduction_band_eV": 0.22}]}, "ground_state": {"method": "r²SCAN", "program": "our DFT code", "energy_above_hull_meV_per_atom": 0, "magnetic_order": "none"}, "notes_on_the_results": {"notes": ["VASP then ran HSE06 on three of the defect's structures and on the perfect cell, with the atoms held. Those are the states that were stable in r²SCAN or might become so, and the hybrid hasn't tested any other charge. The valence-band top is the perfect cell's highest level, moved by r²SCAN's step from its k-point to the true top, and the gap of 1.6 eV is HSE06's by our DFT code.", "As the Fermi level rises through the gap, the defect's charge goes from +2 to 0. (+2/0) lies 1.42 eV above the valence-band top and 0.22 eV below the conduction-band bottom. It takes more than one electron at once, but there the charge +1 lies 0.02 eV higher, so near that a negative U isn't shown. No negative state was found to be stable in the gap.", "Counting from the valence-band top, the study from r²SCAN's energies, in the same gap, has (+2/0) at 1.36 eV.", "At a charge of 0, its 4 nearest In (at first 2.19 Å away) move about 0.05 Å inwards. At a charge of +2, its 4 nearest In (at first 2.19 Å away) move about 0.2 Å outwards."]}, "run_times": {"this_property": ["Our DFT code, r²SCAN single point (4 atoms, 128 k-points): 2 s on 4 vCPUs (AMD EPYC 9R45).", "Our DFT code, HSE06 single point with band energies (4 atoms, 243 k-points, bands at 1 k-point): 8 s on 16 vCPUs (AMD EPYC 9R45).", "Our DFT code, r²SCAN single point with band energies (4 atoms, 243 k-points, bands at 4 k-points): 3 s on 4 vCPUs (Intel Xeon 6975P-C).", "Our DFT code, r²SCAN DFPT Γ-point phonons, permittivity and Born charges with their ground state (4 atoms, 288 k-points, further k-points of its own for the field's response): 31 s on 4 vCPUs (Intel Xeon 6975P-C).", "pydefect, finite-size charge corrections, 15 runs: 2 to 3 s each on 4 vCPUs (AMD EPYC), summing to 40 s.", "Its runs, timed or not, include those on the perfect crystal, and the semilocal search for the defect's structures."]}}